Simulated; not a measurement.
{"formula": "BaCrSn2F8", "space_group": "P-1", "property": "lattice thermal conductivity", "of": {"temperature_K": 600}, "method": {"name": "the phonons' Boltzmann equation with three-phonon, four-phonon and isotope scattering but none by spins, and wave-like tunnelling between branches, on forces from r²SCAN+U+rVV10", "program": "The DFT code, phono3py 4.13 and FourPhonon 1.3, with our own scripts for the force constants", "known_error": "In our tests near 300 K, some in PBEsol, crystals that were too anharmonic for this method or had imaginary modes came out at 0.3 to 4 times the measured value."}, "notes": ["The crystal is taken as perfectly ordered, and any mixing of its elements on one kind of site, as in a solid solution, would usually lower the conductivity, and greatly if their masses differ widely.", "The forces are those of the antiferromagnetic state that was calculated, at 0 K. Heat that the spins carry is left out, and so is their scattering of phonons. That scattering would lower the lattice's part, above all where the spins are disordered. In our test at 300 K, MnF₂, MnO and MnTe, and NiO and Fe₂O₃ with a U, came out at 0.7 to 1.4 times their measured conductivities, but Cr₂O₃ at 3.4 times.", "Wavevectors q are in the reciprocal axes of the conventional cell.", "The values leave out spin–orbit coupling.", "The remaining notes are on the crystal's structure and ground state.", "In our tests on five chlorides and bromides, the gap in r²SCAN with a U was up to 1.5 eV too narrow. We have tested no fluoride, whose gap may be several eV too narrow.", "r²SCAN+U+rVV10 can choose the wrong magnetic order, or give one to a crystal that really has none."], "caution": "Some of these results are doubtful; see the notes after them.", "values": {"conductivity_W_per_m_K": null}, "structure": {"cell": {"a": 4.199, "b": 6.333, "c": 7.556, "alpha": 79.88, "beta": 68.04, "gamma": 87.25}, "sites": [["Ba", "1a", 0, 0, 0], ["Cr", "1b", 0, 0, 0.5], ["Sn", "2i", 0.3545, 0.4952, 0.2651], ["F", "2i", 0.2227, 0.8522, 0.6679], ["F", "2i", 0.1153, 0.404, 0.8117], ["F", "2i", 0.2984, 0.8655, 0.2792], ["F", "2i", 0.5243, 0.7009, -0.0297]], "relaxed_in": "r²SCAN+U+rVV10 (U = 1 eV on Cr)", "starting_structure": "a calculated one from the Alexandria database"}, "ground_state": {"method": "r²SCAN+U+rVV10", "program": "dft", "energy_above_hull_meV_per_atom": 74, "magnetic_order": "antiferromagnetic"}, "notes_on_the_results": {"notes": ["The conductivity isn't settled, since in displacements as large as thermal motion's at 600 K the cubic forces are 30.9% of the harmonic ones, and we trust force constants of the lattice at rest only up to 30%. The fitted force constants give no imaginary phonon.", "Its phonons' widths are on average 18.4% of their frequencies, counting none as over 100%, where we trust this perturbation theory only up to 8%. The solution itself came to 0.96 W/(m K), as a mean over directions. That and the figures below may be far off, and count as no values. In our tests, crystals that were too anharmonic mostly came out at 0.4 to 0.9 times their measured conductivities, but CuI at 4 times. The force constants were fitted to the forces in 70 randomly displaced supercells, with Born charges found by perturbation theory with PBEsol+U, on the crystal as relaxed in that, with a U of 2.8 eV on Cr.", "By direction, the solution came to 1.08 W/(m K) along a, 0.90 along b and 0.98 along c, and its principal values are 0.70, 1.04 and 1.14. The lowest lies 37° from the normal to a and c.", "The heat capacity is 2.63 MJ/(m³ K). In displacements as large as classical thermal motion's, the cubic forces are 31% of the harmonic ones. The strongest bonds set that figure, which says little of a loosely held atom. Over all the modes, most of which carry little heat, the phonons' widths are on average 18.4% of their frequencies. Four-phonon collisions make 22% of the scattering of those that carry the heat.", "Half of the heat is carried by phonons below 40 cm⁻¹, and nine tenths below 235, in a spectrum that reaches 539. Half is carried by free paths of over 3.3 nm, in modes that hold 0.98% of the heat capacity. Half is carried by phonons that are faster than 1.9 km/s, and half by those that live longer than 1.6 ps. These medians follow whichever modes still carry the heat, so more scattering can raise them.", "By frequency, in steps of 50 cm⁻¹ from zero, the shares of the heat are 61, 19, 6, 3, 3, 3 and 1%, with 5% above 350. By branch, counted from the lowest at each wavevector, the first 6 carry 24, 26, 19, 4, 2 and 2%, and the other 30 together 23%.", "These are the 8 modes with the largest shares of the heat on this mesh of 819 wavevectors, each with its number of equivalent wavevectors, its frequency, speed and lifetime, and their joint share: branch 3 at q = (0, 0, 1/7), ×2, 28 cm⁻¹, 4.0 km/s, 6.1 ps, 2.7%; branch 2 at q = (1/13, 0, 1/13), ×2, 13 cm⁻¹, 2.3 km/s, 17 ps, 2.2%; branch 3 at q = (0, 1/9, 0), ×2, 21 cm⁻¹, 3.5 km/s, 6.7 ps, 1.9%; branch 2 at q = (0, 1/9, 0), ×2, 12 cm⁻¹, 2.2 km/s, 15 ps, 1.6%; branch 3 at q = (0, 1/9, 1/7), ×2, 36 cm⁻¹, 4.0 km/s, 3.6 ps, 1.4%; branch 1 at q = (1/13, 1/9, 1/13), ×2, 14 cm⁻¹, 2.8 km/s, 7.2 ps, 1.2%; branch 1 at q = (0, 0, 1/7), ×2, 10 cm⁻¹, 1.9 km/s, 13 ps, 1.2%; branch 3 at q = (1/13, 0, 1/13), ×2, 25 cm⁻¹, 3.7 km/s, 3.4 ps, 1.1%. The modes nearest Γ also stand for the longer waves that the mesh misses, so their shares, and those of the lowest frequencies, depend on the mesh. The four-phonon rates are sampled at random, so the lifetime and share of a mode that is scattered mostly that way can be far off.", "It would be 13% higher without four-phonon scattering, the same with one isotope of each element, and the same by relaxation times, which treat every collision as resisting the flow. Tunnelling between modes gives 58% of it, or 0.55 W/(m K), which is left out of the shares of the heat above. Our own correction for the longest sound waves, which phono3py's mesh samples poorly, gives 5% of the conductivity. In grains of 100 nm, whose walls scatter every phonon, it is 0.93 W/(m K), or 97% as much. That includes 0.55 W/(m K) of tunnelling, which was calculated again with the walls' scattering added to the modes' widths. Of the heat in those grains, tunnelling aside, half is carried below 42 cm⁻¹ and nine tenths below 248, and the lowest three branches carry 67%. With tunnelling, the conductivity within such a grain is 1.05 W/(m K) along a, 0.87 along b and 0.95 along c. Tunnelling isn't calculated again for the mean values without four-phonon scattering and with one isotope of each element, but is held at 0.55 W/(m K).", "By the fitted force constants, the lowest optical mode at Γ is 65 cm⁻¹, moving the atoms mostly along a, with 95% of its kinetic energy on Sn; and the lowest mode of the waves that double the cell, at q = (0, 0, 1/2), is 26 cm⁻¹, with 46% of its kinetic energy on Sn, 31% on Ba and 23% on F. Under 40 cm⁻¹ the fit can be off by tens of cm⁻¹, and can hide a weak instability. A mode can be low because its atoms are heavy, so these shares needn't show which atom is held most loosely.", "At 600 K its phonons are strongly damped. Heat then also shifts their frequencies, which is left out, and can change the value by a third or more.", "A separate calculation of its harmonic spectrum, by frozen waves, found no imaginary mode at its own wavevectors.", "The remaining notes are on the crystal's structure and ground state.", "The crystal's relaxation moved far from the starting structure.", "The crystal's strongest bonds, judged by their lengths, formed layers before its relaxation, and now form a three-dimensional network."]}, "run_times": {"this_property": ["Drawing of randomly displaced supercells: 2 s on 4 vCPUs (AMD EPYC).", "r²SCAN+U+rVV10 single point, 74 runs (spin-polarised): from 17 s (96 atoms, 2 k-points) to 91 s (120 atoms, 6 k-points) on 16 vCPUs (AMD EPYC), summing to 53 min.", "PBEsol+U single point, 3 runs (24 atoms, spin-polarised): from 10 s (36 k-points) to 25 s (112 k-points) on 16 vCPUs (AMD EPYC), summing to 46 s.", "PBEsol+U single point, 2 runs (24 atoms, 18 k-points, spin-polarised, light settings): 14 to 15 s each on 4 vCPUs (AMD EPYC).", "PBEsol+U search for the lowest filling of the orbitals, 2 runs (24 atoms, 8 k-points, spin-polarised, light settings): 13 to 14 s each on 4 vCPUs (AMD EPYC).", "PBEsol+U relaxation (24 atoms, 36 k-points, spin-polarised, 7 steps): 21 s on 16 vCPUs (AMD EPYC).", "PBEsol+U single point with band energies, 2 runs (24 atoms, 112 k-points, spin-polarised): 32 s (bands at 31 k-points) and 35 s (bands at 126 k-points) on 16 vCPUs (AMD EPYC).", "PBEsol+U DFPT permittivity and Born charges with their ground state (24 atoms, 45 k-points, further k-points of its own for the field's response, spin-polarised): 67 s on 16 vCPUs (AMD EPYC).", "phono3py and FourPhonon, phonon Boltzmann transport with three-phonon scattering and randomly sampled four-phonon processes, after a fit of force constants to given forces (12 atoms, 819 three-phonon q-points): 12 min on 16 vCPUs (AMD EPYC).", "Together these used 18 vCPU-hours."]}}